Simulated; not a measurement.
{"formula": "KV(HPO3)2", "space_group": "Cmc2_1", "property": "Bader charges", "method": {"name": "r²SCAN+U (U = 1 eV on V), with Bader's analysis of the density", "program": "our DFT code", "known_error": "In our tests on over 100 crystals, our DFT code's and VASP's mean charges of an element differed by 0.01 e in the median, and by about 0.3 e at most, in perchlorates, where our DFT code's match a calculation with all the electrons."}, "notes": ["A Bader charge is not an oxidation state: in a salt it's usually smaller, and in an alloy it also counts how the atoms share the space.", "Our own script averages the atoms' charges, and gives any maximum of the density on a bond between two like atoms of a non-metal or metalloid to those atoms.", "The remaining notes are on the crystal's structure and ground state.", "In our tests on oxides, the gap in r²SCAN with a U missed measured ones by 0.5 eV on average, and was about as often too wide as too narrow.", "r²SCAN+U can choose the wrong magnetic order, or give one to a crystal that really has none.", "With a U, an order of the d orbitals can distort a crystal far more than it really does."], "caution": "The crystal's structure or ground state is in some doubt; see the notes after the results.", "structure": {"cell": {"a": 5.318, "b": 9.311, "c": 12.186}, "sites": [["K", "4a", 0, 0.1646, 0], ["V", "4a", 0, 0.1683, 0.2954], ["H", "4a", 0, 0.1674, 0.5506], ["H", "4a", 0, 0.4984, 0.7386], ["P", "4a", 0, 0.1661, 0.6649], ["P", "4a", 0, 0.4978, 0.8527], ["O", "4a", 0, 0.0089, 0.6975], ["O", "4a", 0, 0.3472, 0.394], ["O", "8b", 0.2358, 0.4175, 0.8924], ["O", "8b", 0.2383, 0.2463, 0.6983]], "relaxed_in": "r²SCAN+U (U = 1 eV on V)", "starting_structure": "a calculated one from the Materials Cloud three-dimensional crystals database, as copied in the data set Massive Atomic Diversity"}, "values": {"mean_charges_e": {"K": 0.9, "V": 2.08, "H": -0.58, "P": 3.68, "O": -1.53}, "mean_basin_volumes_Å3": {"K": 20.1, "V": 7.9, "H": 8.4, "P": 3.6, "O": 15.8}}, "ground_state": {"method": "r²SCAN+U", "program": "our DFT code", "energy_above_hull_meV_per_atom": 0, "magnetic_order": "ferromagnetic", "kind_of_order_is_decided_in_this_method": false}, "notes_on_the_results": {"notes": ["The basins leave out 3% of the cell, where the density is under 0.001 electrons per bohr³.", "The remaining notes are on the crystal's structure and ground state.", "The crystal's relaxation began in space group P6_3mc with 24 atoms in the primitive cell, and didn't keep that symmetry.", "The magnetic order is undecided, since the lowest states are too close to rank with confidence.", "The gap depends on the order: in r²SCAN+U and on the same k-points, another state, with opposed spins and no net moment, has a gap that is 0.33 eV wider."]}, "run_times": {"this_property": ["Our DFT code, r²SCAN+U single point with Bader charges (24 atoms, 144 k-points, spin-polarised): 53 s on 16 vCPUs (AMD EPYC)."]}}